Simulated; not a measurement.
{"step": "N2H4* + I* → NH2NH* + HI*", "face": "Cu(111)", "about": "Part of a network of reactions for the thermal atomic layer deposition of Cu on itself. The slab was cut from the crystal at rev-vdW-DF2's lattice (a = 3.608 Å), and is 6.2 Å thick, with its lowest 50% of atoms held. In rev-vdW-DF2's tests of this slab with Cl, CO and an adatom, a finer k-mesh than the energies' moved an energy of adsorption by up to 0.02 eV (1.4%), a wider cell (where the site was the same) by 0.03 eV (2.2%), and more held layers by 0.04 eV (3.0%), where the percentages are of those energies' mean size.", "method": "Plane-wave PAW DFT in our DFT code. rev-vdW-DF2 made the structures and vibrations, from starts that learned potentials proposed, and r²SCAN+rVV10, optB88-vdW and RPBE are single points on those structures. optB88-vdW is close kin to rev-vdW-DF2, so their agreement shows little, and RPBE has no dispersion, so it binds large fragments too weakly. A star marks what is adsorbed. Each fragment is alone in its cell on a clean face, where a film that grows is crowded and rough. Energies are electronic, with no zero-point energy unless they say so. The slab is Cu64, with its lowest 32 atoms held, in a cell of 0.90 nm² by 22.5 Å, with a dipole correction. Its k-mesh is 2×2 shifted for structures and 4×4 shifted for energies, which are extrapolated from a Gaussian smearing of 0.2 eV. Each energy had a search for lower electronic states. rev-vdW-DF2's also tested for a magnet, and the other methods have spin only where it found one. Wavenumbers are with the slab held still, so by the reduced mass the stretch of a bond to one of its atoms is too low, by up to about half where that atom is much the lighter. Reactants and products are each at their lowest found, and apart, from runs that aren't among those timed here. Atoms count as bonded within 1.22 times the sum of their covalent radii plus 0.1 Å, and hollows of different stacking aren't told apart.", "search": "The learned potential PET-MAD began 18 scans and 40 guesses with the bonds half made, and refined the lowest, which it also tried at 24 other places. Another learned potential climbed from 32 copies of the lowest tops. DFT tried 2 of the lowest paths, and a lower one may exist. Moves between sites and conformers are taken to be faster than the step. One calculator jumped between all these structures, which is the likely cause of any warning on its trajectory's energy.", "known_errors": ["Against 15 barriers of small molecules on Ru, Rh, Ir and NiAl, derived from measurements (three are those of functionals that match molecular beams, one of them RPBE), the mean absolute error was 0.41 eV (46% of the mean size) in rev-vdW-DF2, 0.50 (55%) in r²SCAN+rVV10, 0.35 (39%) in optB88-vdW and 0.16 (18%) in RPBE. On average rev-vdW-DF2 put the 7 from the gas 0.56 eV (77%) too low, the 5 splittings on the surface 0.29 eV (31%) too low and the 3 recombinations 0.28 eV (22%) too high. In rev-vdW-DF2, 29 differences between them of over 0.2 eV (0.87 on average) were 58% off, and 86% had the right sign. So rev-vdW-DF2 missed our pass mark (0.2 eV and 25%, with differences under 50% off and 85% right in sign). RPBE met it. Trends between faces are barely tested. No measured case had a halogen, a precursor or a large ligand, or was on Mo or a silicide.", "A random 162 steps were searched again on PET-MAD alone, about three times as hard and from another seed. In rev-vdW-DF2 its top was over 0.1 eV lower (about 14% of a typical barrier) in 24, and that much higher in 11. Only 10 of the lower ones were converged saddles that lead to the products, and those were at most 0.5 eV lower.", "As a test of the program alone, VASP made r²SCAN+rVV10 single points on the same structures for 1099 steps of smaller fragments without spin. Its barriers differed from our DFT code's by a mean 0.004 eV (0.6% of their mean size), and by at most 0.03."], "outcome": "On the lowest proposed path DFT couldn't converge this step's saddle, so the barrier is only an estimate, which may be too high or too low. The top is no stationary point: DFT relaxed it with its reacting coordinates held where PET-MAD's path was highest, and with springs on any other bond within the adsorbate that was about to part. ", "reaction_energy_eV": {"rev-vdW-DF2": 1.66, "r²SCAN+rVV10": 1.74, "optB88-vdW": 1.66, "RPBE": 1.86, "range": "0.20 eV, 12% of their mean size (0.08 eV without RPBE)", "signs": "agree"}, "in_rev-vdW-DF2": {"apart": {"N2H4*": "N to 1 Cu", "I*": "I to 3 Cu", "HI*": "I to 1 Cu", "NH2NH*": "N to 2 Cu; N to 1 Cu"}, "at_the_top": {"bonds_to_the_slab_Å": {"N1–Cu(s)": [2.07], "N4–Cu(s)": [2.0, 2.02], "I7–Cu(s)": [2.94]}, "own_bonds_Å": {"N1–H2": 1.03, "N1–H3": 1.03, "N1–N4": 1.45, "N4–H5": 1.03, "H6–I7": 1.64}, "bader_charge_e": -0.37, "bader_charges_e": {"N1": -0.69, "H2": 0.36, "H3": 0.35, "N4": -0.75, "H5": 0.33, "H6": -0.07, "I7": 0.11}, "work_function_eV": {"clean": 5.02, "with_it": 3.76}, "d_band_centre_of_the_bonded_atoms_when_clean_eV": -2.44, "largest_move_of_a_slab_atom_Å": 0.15, "wavenumbers_cm-1": "170i 55i 18 35 41 173 185 311 325 410 535 650 892 1042 1197 1307 1568 2082 3256 3307 3345"}}, "notes_on_the_results": {"doubts": ["The minimum just before the top, with the reactants side by side, lies 0.10 eV below them apart, so the barrier from there is that much higher."]}, "run_times": ["a search for a fragment's poses with the learned potential PET-MAD (70 atoms): 103 s on 16 vCPUs (Intel Xeon).", "a search for a step's saddles with the learned potential PET-MAD (71 atoms): 2,819 s on 16 vCPUs (Intel Xeon).", "rev-vdW-DF2 search for a saddle and its ends in our DFT code, with the learned potential PET-MAD choosing the steps, 2 runs (71 atoms): 1,274 to 9,605 s each on 16 vCPUs (Intel Xeon).", "rev-vdW-DF2 relaxation of a slab in our DFT code (64 atoms): 33 s on 16 vCPUs (AMD EPYC).", "rev-vdW-DF2 single point on a slab in our DFT code, with a search for lower electronic states, 3 runs (64 to 71 atoms): 61 to 554 s each on 16 vCPUs (AMD EPYC, Intel Xeon).", "r²SCAN+rVV10 single point on a slab in our DFT code, with a search for lower electronic states, 2 runs (64 to 71 atoms): 156 to 409 s each on 16 vCPUs (AMD EPYC, Intel Xeon).", "optB88-vdW single point on a slab in our DFT code, with a search for lower electronic states, 2 runs (64 to 71 atoms): 51 to 80 s each on 16 vCPUs (AMD EPYC).", "RPBE single point on a slab in our DFT code, with a search for lower electronic states, 2 runs (64 to 71 atoms): 42 to 44 s each on 16 vCPUs (AMD EPYC).", "searches for saddles and their ends with a learned potential, and not DFT (71 atoms): 27 s on one shared H100.", "rev-vdW-DF2 force constants of an adsorbate by finite differences in our DFT code, 2 runs (71 atoms): 259 to 526 s each on 16 vCPUs (AMD EPYC, Intel Xeon)."]}